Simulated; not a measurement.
{"step": "H in the O vacancy → the vacancy + H on a nearby anion, in a cell of charge +1", "site": "a vacancy of O", "place": "0.4 Å into the amorphous SiO₂ from interface 1, β-Ga₂O₃(-201) under amorphous SiO₂", "stack": "amorphous SiO₂ on β-Ga₂O₃(-201)", "series": ["the reactions of one O vacancy (at O185, a vacancy of O) in a stack of amorphous SiO₂ on β-Ga₂O₃(-201), by the reagent", "the step H in the O vacancy → the vacancy + H on a nearby anion, in a cell of charge +1, at the O vacancy of amorphous SiO₂ in a stack of amorphous SiO₂ on β-Ga₂O₃(-201), by its depth at interface 1, β-Ga₂O₃(-201) under amorphous SiO₂"], "model": "The clean cell has 249 atoms and is 10.6 × 10.6 Å in the plane. It repeats 14 Å of β-Ga₂O₃ and 13 Å of amorphous SiO₂, with no vacuum. The periodic stack has 14 Å of β-Ga₂O₃(-201), at its own lattice, and 13 Å of amorphous SiO₂, with two abrupt interfaces and no hydrogen. The glass was melted and quenched between the crystal's faces, with springs to keep the crystal whole, on the learned potential NEP89, and then annealed on the learned potential PET-MAD, while a restraint kept the layers from polarising along the normal. This one was chosen from 8 that r²SCAN relaxed, by their energies, gaps, built-in fields and odd coordinations. r²SCAN aged it by keeping whichever of 210 local disturbances lowered it, and relaxed its atoms and its period. In r²SCAN its highest filled orbital is a tail state, mostly on one O atom. It is one model of many possible local structures. In HSE06 the clean stack has filled states on O up to 0.4 eV over the crystal's valence edge, which can take a hole from a defect.", "method": "Plane-wave PAW DFT in our DFT code, with waves that fade out about a cutoff of 510 eV and end at 561, the one k-point (¼, ¼, ¼) and 0.01 eV of Gaussian smearing. A model of springs sketched routes for this step, with its possible partners and the sides from which they meet. A learned potential followed those, and proposed 4 routes. The meta-GGA r²SCAN took a single point at each one's top, and relaxed the ends of each, with all atoms free in a fixed lattice. It ran a climbing-image nudged elastic band of five inner images on 2 of them, and the one with about the lowest top is given, with a preference for the named bonds and for low ends. The screened hybrid HSE06 then relaxed that route's ends and band again. The values in the double range-separated hybrid HISS are single points on HSE06's structures. A charge's periodic images are removed by this study's own solution of Komsa and Pasquarello's model for layered dielectrics. A band edge is the bulk's in the same functional, lined up by the potential in its layer. Every functional's start, top and end were solved with a search for lower electronic states. This is one step at one site of one model, and another mechanism can be lower. The energies have no vibrations, tunnelling or temperature.", "known_errors": "Against 10 measured activation energies of H₂'s reaction with dangling bonds and of the H's loss, with zero-point terms, HSE06 was 0.35 eV off on average (16% of their size). That missed our marks, but beat predicting no change between like cases. The others' mean misses were: HISS 0.36 eV (17%), r²SCAN 0.39 eV (18%). At the Si and Ge of a channel, its barriers counted from H₂ in the gas were on average 0.33 eV too low (21%), and its energies to free an H atom 0.48 eV too high (18%). Some of the measured barriers count from H₂ dissolved in the oxide, which could move that first error by 0.1 eV (6%) either way. Those are all in Si, SiGe, SiC or SiO₂, and no other material's, passivant's or step's energy was checked. In 162 cases drawn at random, a wider search from another seed found a top over 0.1 eV lower in r²SCAN for 11, by up to 1.05 eV (65% of its barrier). In 124 cases, VASP's r²SCAN barrier on the same structures differed by 0.01 eV on average (0.9%).", "notes": ["In HSE06 and r²SCAN the program warned that an end may lie above its minimum, which would make the barrier from it too low.", "In HSE06 the path from the end has to climb at least 1.01 eV out of a well past the top, which is more than its barrier. So no rate is given that way.", "In HSE06 the path passes a well of at least 1.01 eV, so it is more than one step, and only one of its tops was climbed.", "In HSE06 and r²SCAN the path dips at least 0.20 eV under its start on that side of the top, so the barrier from that dip is higher.", "In r²SCAN the path from the end has to climb at least 0.88 eV out of a well past the top, which is more than its barrier. So no rate is given that way.", "In r²SCAN the path passes a well of at least 0.88 eV, so it is more than one step, and only one of its tops was climbed.", "In r²SCAN another route's end, with the products placed otherwise, lies 2.15 eV under this one's, so the barrier from there is that much higher."], "conventions": "The reaction energy is the end's less the start's. Each is this route's own local minimum, with the reactants or the products side by side, and their lowest form can lie well under it. Atoms keep their numbers in the clean stack, but for added ones and the site's own H, which follow those, and z runs across the layers. Each near atom is given in one periodic image, so a bond may cross the cell's edge. An IAO charge is an atom's charge in our DFT code's intrinsic atomic orbitals. This thin cell's gap is wider than the bulk's, so it can hold a carrier on atoms that it would leave in a thick layer.", "bonds_in_HSE06": {"broken": ["Ga52–O138", "Ga57–O103", "Ga59–O224", "Si152–O246", "Si152–H250"], "formed": ["O138–Si152", "O246–H250"]}, "barrier_eV": {"HSE06": 2.72, "HISS": 3.07, "r²SCAN": 2.71}, "reverse_barrier_eV": {"HSE06": 0.25, "HISS": 0.31, "r²SCAN": 0.16}, "reaction_energy_eV": {"HSE06": 2.47, "HISS": 2.76, "r²SCAN": 2.55}, "agreement_of_the_functionals": {"spread_of_the_barrier": "0.36 eV, or 13% of HSE06's barrier", "all_give_the_reaction_energy_one_sign": true}, "paths": {"HSE06": {"distance_along_it_angstrom": [0.0, 1.01, 2.17, 3.32, 4.31, 5.37, 6.92], "uncorrected_energy_eV": [0.0, 0.41, 0.81, -0.2, 0.91, 2.64, 2.4], "lengths_angstrom": {"Ga52–O138": [1.97, 2.03, 2.15, 2.12, 2.17, 2.29, 2.57], "Ga57–O103": [2.01, 2.58, 3.3, 3.41, 3.65, 3.57, 3.45], "Ga59–O224": [2.27, 2.41, 2.53, 2.66, 2.71, 2.65, 2.63], "O138–Si152": [2.8, 2.52, 1.8, 1.69, 1.69, 1.74, 1.73], "Si152–O246": [1.63, 1.63, 1.66, 1.63, 1.65, 1.94, 2.64], "Si152–H250": [1.45, 1.48, 2.01, 3.04, 2.48, 2.26, 3.05], "O246–H250": [2.38, 2.31, 2.27, 2.56, 1.69, 0.99, 0.96]}}, "r²SCAN": {"distance_along_it_angstrom": [0.0, 1.14, 2.26, 3.35, 4.28, 5.44, 6.89], "uncorrected_energy_eV": [0.0, 0.52, 0.68, -0.2, 0.68, 2.63, 2.48], "lengths_angstrom": {"Ga52–O138": [1.97, 2.04, 2.15, 2.11, 2.16, 2.28, 2.53], "Ga57–O103": [2.02, 2.81, 3.35, 3.43, 3.65, 3.59, 3.49], "Ga59–O224": [2.26, 2.41, 2.54, 2.64, 2.68, 2.62, 2.58], "O138–Si152": [2.8, 2.48, 1.79, 1.69, 1.7, 1.75, 1.74], "Si152–O246": [1.63, 1.64, 1.66, 1.63, 1.64, 1.95, 2.59], "Si152–H250": [1.45, 1.49, 2.11, 3.06, 2.56, 2.29, 3.02], "O246–H250": [2.39, 2.31, 2.27, 2.57, 1.79, 0.99, 0.96]}}}, "hydrogen's_vibrations_in_r²SCAN": {"moving_atoms_with_all_others_held": ["H250"], "harmonic_modes_per_cm": {"start": [836, 987, 2312], "top": [437, 1091, 3179], "end": [416, 824, 3675]}, "note": "The top's unstable mode needs atoms that are held here, so it isn't among these, and the top's zero-point term keeps a mode too many.", "zero_point_energy_to_add_eV": {"barrier": {"H": 0.035, "D": 0.025}, "reverse_barrier": {"H": -0.013, "D": -0.009}, "reaction_energy": {"H": 0.048, "D": 0.034}}}, "electrons_in_HSE06": {"gap of β-Ga₂O₃, eV": 4.19, "start": {"iao_charges": {"H250": -0.18, "Si152": 1.59, "Ga57": 1.17, "Ga58": 1.17, "O246": -0.9}}, "top": {"iao_charges": {"H250": 0.39, "Si152": 1.58, "Ga57": 0.61, "Ga58": 1.13, "O246": -0.74}, "localised orbitals over the valence edge of β-Ga₂O₃": [{"eV": 2.17, "spin": "both", "filling": 1.0, "largest_shares": {"Ga57": 0.29, "H250": 0.13, "Si152": 0.11, "O132": 0.09}}, {"eV": 4.93, "spin": "both", "filling": 0.0, "largest_shares": {"Si152": 0.2, "Ga57": 0.14, "O138": 0.04, "H250": 0.04}}]}, "end": {"iao_charges": {"H250": 0.42, "Si152": 1.29, "Ga57": 0.93, "Ga58": 1.13, "O246": -0.82}, "localised orbitals over the valence edge of β-Ga₂O₃": [{"eV": 1.47, "spin": "both", "filling": 1.0, "largest_shares": {"Si152": 0.33, "Ga57": 0.17, "O132": 0.08, "O138": 0.07}}, {"eV": 5.0, "spin": "both", "filling": 0.0, "largest_shares": {"Ga57": 0.26, "Si152": 0.11, "O144": 0.05}}]}}, "ends_in_HSE06": {"start": [{"atom": "H250", "bonds_angstrom": {"Si152": 1.454}}, {"atom": "Si152", "bonds_angstrom": {"H250": 1.454, "O235": 1.62, "O246": 1.629, "O129": 1.676}, "bond_angles_degrees": [100.9, 104.0, 106.5, 107.3, 119.2, 119.8]}, {"atom": "Ga57", "bonds_angstrom": {"O145": 1.791, "O132": 1.797, "O144": 1.806, "O103": 2.013}, "bond_angles_degrees": [88.0, 90.2, 114.6, 116.2, 119.9, 121.2]}, {"atom": "Ga58", "bonds_angstrom": {"O203": 1.795, "O145": 1.812, "O149": 1.841, "O138": 1.857}, "bond_angles_degrees": [98.6, 104.3, 109.0, 111.2, 114.9, 117.1]}, {"atom": "O246", "bonds_angstrom": {"Si158": 1.625, "Si152": 1.629}, "bond_angles_degrees": [137.0]}], "end": [{"atom": "H250", "bonds_angstrom": {"O246": 0.961}}, {"atom": "Si152", "bonds_angstrom": {"O235": 1.646, "O129": 1.705, "O138": 1.729}, "bond_angles_degrees": [96.4, 101.9, 106.3]}, {"atom": "Ga57", "bonds_angstrom": {"O132": 1.817, "O145": 1.854, "O144": 1.926}, "bond_angles_degrees": [95.6, 99.8, 117.0]}, {"atom": "Ga58", "bonds_angstrom": {"O145": 1.792, "O203": 1.793, "O149": 1.809, "O138": 1.944}, "bond_angles_degrees": [101.0, 103.5, 104.1, 107.3, 116.0, 122.9]}, {"atom": "O246", "bonds_angstrom": {"H250": 0.961, "Si158": 1.645}, "bond_angles_degrees": [116.6]}]}, "near_atoms_in_HSE06_angstrom": {"start": {"H250": [-1.36, -0.79, -0.67], "O246": [0.96, -1.05, -0.2], "Si152": [-0.34, -1.82, -0.8], "Si158": [2.29, -0.33, -0.78], "Ga57": [-1.59, 1.72, -2.52], "O247": [2.6, 1.16, -0.3], "O132": [-0.3, 0.47, -2.66], "O245": [0.75, 2.76, 0.38], "O198": [-2.38, 0.24, 1.87], "O235": [-0.91, -3.15, -0.07], "Si180": [2.22, 2.23, 0.86], "O129": [0.14, -2.28, -2.34], "O224": [3.43, -1.35, -0.23], "O225": [2.25, 1.33, 2.18], "O128": [2.38, -0.32, -2.42], "O138": [-2.49, -1.63, -2.59], "O200": [0.32, -1.79, 3.45], "Ga58": [-3.61, -0.5, -1.64], "O203": [-3.85, -0.94, 0.09], "O145": [-3.23, 1.24, -1.99], "Ga52": [-0.89, -1.13, -3.61], "O228": [2.71, -2.23, 2.12], "Si182": [3.27, -2.69, 0.71], "Si171": [-3.9, -0.18, 1.47], "O215": [2.51, -3.99, 0.19], "Si165": [-1.87, -4.42, -0.41], "O124": [-1.94, -4.5, -2.08], "Ga59": [4.79, -2.49, -1.64], "O103": [-2.36, 2.61, -4.15]}, "top, those over 0.1 Å from the start": {"H250": [0.0, 0.0, 0.0], "O246": [0.56, -0.74, -0.33], "Si152": [-0.87, -1.71, -1.2], "Si158": [2.15, -0.24, -0.84], "Ga57": [-1.37, 1.29, -1.53], "O247": [2.47, 1.22, -0.32], "O132": [-0.22, 0.44, -2.8], "O245": [0.68, 2.85, 0.37], "O198": [-2.42, 0.35, 1.91], "O235": [-1.18, -2.91, -0.14], "O224": [3.05, -1.35, -0.15], "O138": [-2.27, -1.63, -2.22], "Ga58": [-3.65, -0.41, -1.54], "O203": [-3.9, -0.89, 0.17], "O145": [-3.14, 1.19, -2.18], "Ga52": [-0.72, -1.09, -3.82], "O228": [2.63, -2.34, 2.15], "Si182": [3.12, -2.72, 0.7], "Si171": [-3.94, -0.09, 1.53], "O215": [2.43, -4.05, 0.18], "Si165": [-1.98, -4.32, -0.44], "O103": [-2.61, 2.78, -4.53]}, "end, those over 0.1 Å from the start": {"H250": [0.64, -0.17, 0.68], "O246": [0.77, -0.22, -0.27], "Si152": [-1.22, -1.66, -1.22], "Si158": [2.32, -0.06, -0.82], "Ga57": [-1.36, 1.11, -1.66], "O247": [2.86, 1.38, -0.34], "O132": [-0.23, 0.44, -2.9], "O245": [0.8, 2.88, 0.33], "O198": [-2.4, 0.34, 1.84], "O235": [-1.32, -2.92, -0.16], "Si180": [2.28, 2.33, 0.84], "O129": [-0.07, -2.23, -2.34], "O224": [3.13, -1.28, -0.15], "O225": [2.17, 1.33, 2.1], "O138": [-2.59, -1.8, -2.27], "Ga58": [-3.79, -0.44, -1.56], "O203": [-3.97, -0.88, 0.17], "O145": [-3.17, 1.15, -2.09], "Ga52": [-0.68, -1.15, -3.86], "O228": [2.64, -2.31, 2.14], "Si182": [3.13, -2.67, 0.67], "Si171": [-3.95, -0.06, 1.52], "Si165": [-2.01, -4.38, -0.45], "Ga59": [4.78, -2.6, -1.7], "O103": [-2.58, 2.72, -4.46]}}, "other_routes_in_r²SCAN": ["Its top lies 0.08 eV over the given one's."], "run_times": ["r²SCAN relaxation in our DFT code (249 atoms): 51 s on 16 vCPUs (AMD EPYC).", "r²SCAN single point with a search for lower states in our DFT code, 4 runs (249 atoms): 101 to 889 s each on 16 vCPUs (AMD EPYC, AMD EPYC 9755, Intel Xeon).", "sketches of the reaction's routes from a model of springs: 5 s on 2 vCPUs (AMD EPYC).", "searches for saddles and their ends with a learned potential, and not DFT (249 atoms): 37 s on one shared H100.", "r²SCAN single point in our DFT code, 4 runs (249 atoms): 43 to 72 s each on 16 vCPUs (AMD EPYC, Intel Xeon).", "r²SCAN relaxation of a reaction's end in our DFT code, 10 runs (249 atoms): 64 to 702 s each on 16 vCPUs (AMD EPYC, AMD EPYC 9R45, Intel Xeon).", "r²SCAN elastic band in our DFT code, 2 runs (249 atoms): 1,295 to 1,658 s each on 16 vCPUs (Intel Xeon).", "HSE06 relaxation in our DFT code (249 atoms): 293 s on 16 vCPUs (AMD EPYC).", "HSE06 single point with a search for lower states in our DFT code (249 atoms): 37 s on one H200.", "HSE06 relaxation of a reaction's end in our DFT code (249 atoms): 616 s on 16 vCPUs (Intel Xeon).", "HSE06 relaxation of a reaction's end in our DFT code (249 atoms): 18 s on one H100.", "HSE06 elastic band in our DFT code (249 atoms): 5,335 s on 32 vCPUs (AMD EPYC 9755).", "HSE06 single point with a search for lower states in our DFT code, 3 runs (249 atoms): 652 to 746 s each on 32 vCPUs (AMD EPYC).", "HISS single point with a search for lower states in our DFT code, 3 runs (249 atoms): 818 to 2,018 s each on 32 vCPUs (AMD EPYC, AMD EPYC 9755, Intel Xeon).", "HISS single point with a search for lower states in our DFT code (249 atoms): 61 s on one H100.", "r²SCAN displacements of hydrogen in our DFT code, 3 runs (249 atoms): 164 to 209 s each on 16 vCPUs (AMD EPYC)."]}